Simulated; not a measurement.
{"formula": "Ba3GeO5", "space_group": "P-43m", "property": "refractive index and optical absorption", "method": {"name": "r²SCAN by independent particles, moved to HSE06's gap, without excitons, local fields, phonons or spin–orbit coupling", "program": "dft", "known_error": "In our tests on 54 crystals with direct gaps over 1.2 eV, it missed the refractive index measured below the gap by 3% on average, while Abbe numbers were about a quarter too high, and absorption near the edge was often only half the measured."}, "notes": ["The onsets share the error of HSE06's gap. In our tests on 31 oxides and halides of Zn, Cd, Ga, In, Ge, Sn or Sb, HSE06's gap was nearly always narrower than the measured one, by 0.55 eV on average.", "The remaining notes are on the crystal's structure and ground state.", "The gap in r²SCAN is typically 20 to 30% too narrow, by our tests."], "structure": {"cell": {"a": 5.57}, "sites": [["Ba", "3c", 0, 0.5, 0.5], ["Ge", "1a", 0, 0, 0], ["O", "1b", 0.5, 0.5, 0.5], ["O", "4e", 0.1828, 0.1828, 0.1828]], "relaxed_in": "r²SCAN", "starting_structure": "a calculated one from the Open Quantum Materials Database"}, "values": {"refractive_index_at_long_wavelengths": 1.82, "electronic_permittivity": 3.32, "refractive_index_at_589_nm": 1.85, "abbe_number": 38, "onset_of_direct_absorption_at_1_per_μm_eV": 4.98, "onset_above_band_gap_eV": 1.11, "onset_of_direct_absorption_at_10_per_μm_eV": 6.05, "direct_absorption_at_589_nm_per_μm": 0, "efficiency_of_an_ideal_solar_cell_0.5_μm_thick_by_direct_absorption_percent": 0.0}, "measured": ["Measured on Ba3GeO5 (tetragonal): refractive index 1.91 (at 589 nm, greatest principal value).", "Measured on Ba3GeO5 (tetragonal): refractive index 1.9 (at 589 nm, least principal value)."], "ground_state": {"method": "r²SCAN", "program": "dft", "energy_above_hull_meV_per_atom": 73, "magnetic_order": "none"}, "notes_on_the_results": {"notes": ["Every transition is moved up by 0.95 eV, which makes the least direct gap 3.86 eV, as in HSE06. That is also its band gap.", "The transition across r²SCAN's least direct gap, at Γ, is weak: its Kane energy 2|p|²/m is 0.38 eV, as a mean over polarisations. That is summed over the 3 transitions within about 0.03 eV of the lowest. The first transition at that point whose mean Kane energy is 1 eV or more lies 1.25 eV higher.", "Direct absorption that is under 1 per μm, but can still matter in a thick piece, begins at the least direct gap of 3.86 eV.", "Up to 11 eV, the mean ε₂, smoothed, has peaks of 5.6 at 8.0 eV and 4.4 at 9.7 eV.", "The remaining notes are on the crystal's structure and ground state.", "The crystal lies 73 meV per atom above another structure of this formula, one from the Materials Project in space group P4/ncc."]}, "run_times": {"this_property": ["HSE06 single point with band energies (9 atoms, 54 k-points, bands at 2 k-points): 11 s on 16 vCPUs (AMD EPYC).", "r²SCAN single point with independent-particle optics, 2 runs (9 atoms, 5×5×5 k-mesh): 9 s (1 k-point for the optics, 32 empty bands) and 1.9 min (50 empty bands) on 4 vCPUs (AMD EPYC).", "Together these used 11 vCPU-minutes."]}}